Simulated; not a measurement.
{"material": "amorphous SiO₂/largely crystalline HfO₂ with an oxide layer of 75% Sn and 25% Ge", "family": "dipole layers between amorphous silica and largely crystalline hafnia", "design": {"dopant": "Sn", "codopant": "Ge", "share": 25}, "added_cations_1e14_per_cm2": {"Ge": 1.81, "Sn": 5.44}, "method": "Learned potentials made this structure. NEP89 quenched the two films, and PET-MAD relaxed them, and then, with every mass set to 25 u, melted the middle of the stack at 5000 K, held it at 3200 K for 4.5 ps, cooled it to 1400 K in 9 ps and then to 100 K, and relaxed it. r²SCAN at 500 eV (PAW, Γ point, dipole correction) then relaxed it for up to 12 steps, towards 0.12 eV/Å. Atoms tagged 0 stayed where the potentials put them, and those tagged 2 moved as one body. The undoped stacks' and crystalline oxides' values were calculated beforehand in the DFT code, with the same PAW files. A threshold shift is the vacuum step of a blank, which is the same stack with a layer of HfO₂, less this stack's.", "check_against_measurements": "This method missed its check: for six elements, differences between mean shifts were 0.32 V off, where 0.25 was allowed and predicting no change gives 0.44. That supports a large change's direction, and not its size. The other quantities are unchecked. No measured shift was compared for Ge. No measured shift was compared for Sn.", "limits": "There is no silicon channel, gate metal or fixed charge, and the layer was put at the interface by hand. The potentials have no explicit long-range electrostatics. PET-MAD's energies favour large dipoles more than r²SCAN's do, so it probably exaggerates differences between layers. The slab's free faces can set its gap. The melt's height is fixed by an assumed volume for each oxide, which the added thickness mostly repeats.", "note": "This is one small glass. Its step scatters from glass to glass by 0.6 to 1.2 V, depending on the layer, so only the mean of many is a prediction. A state's shares are as the DFT code divides it among the atoms, and another division would give other shares.", "zero_of_the_shifts": "The blank only adds HfO₂ to HfO₂, which should shift nothing, yet its vacuum step lies 0.26 ± 0.05 V from that of the stack with no layer, for an unknown cause. So the zero of these shifts is unsure by about that much, and those from the blank were mostly more negative than the measured ones.", "threshold_shift_of_all_cells_V": {"mean": 0.03, "standard_error": 0.074, "cells": 123, "mean_from_the_stack_with_no_layer": 0.295}, "left_out_of_the_mean_because": "the gap was under 0.2 eV", "r2SCAN": {"vacuum_step_hafnia_less_silica_eV": -0.403, "slab_gap_eV": 0.024, "highest_filled_state_shares": {"Si": 0.0, "O": 0.96, "Hf": 0.04, "Ge": 0.0, "Sn": 0.0}, "lowest_empty_state_shares": {"Si": 0.03, "O": 0.51, "Hf": 0.01, "Ge": 0.0, "Sn": 0.46}, "threshold_shift_V": -1.376, "largest_force_left_eV_per_angstrom": 0.092, "dopants": {"Ge": {"effective_coordination_number": 3.99, "oxygen_bond_angstrom": 1.751, "share_of_its_oxygens_on_Si": 0.25, "share_of_its_oxygens_on_Hf": 0.62}, "Sn": {"effective_coordination_number": 4.9, "oxygen_bond_angstrom": 2.047, "share_of_its_oxygens_on_Si": 0.38, "share_of_its_oxygens_on_Hf": 0.62}}, "Si_O_Si_bridges": 41, "oxygens_on_one_Si": 14, "O_O_bonds": 0}, "structure_from_the_learned_potentials": {"cell_angstrom": [10.5, 10.5, 29.0], "elements": "Si O O Si O O O O O O O O O O Si O O O O Si O Si O Si O O O Si O O Si O Si Si O O O O O Si O O Si Si Si Si Si O O O O O O Si Si O O O Si Si Si Si O O O O O O Si Si O O O O O Hf O O Hf Hf O O O Hf Hf O Hf O Hf O O Hf O O O O O O O O O O Hf Hf O Hf O Hf Hf Hf O O Hf O O O O O O O O Hf O O O O O O Hf O O Hf O Hf Hf O Hf O Hf Hf Hf O O O O Ge Sn O Sn O Sn O Sn O O O O O O Ge Sn O Sn O O O O O", "tags": "011000001100101101111111010100100110011011101011111001101100001100000110122221121212221222111222221221211121111121112211121121211222111122212122111111111111111111111111", "positions_angstrom": [[5.218, 5.362, 7.837], [1.004, 6.262, 10.794], [8.039, 3.639, 9.173], [4.324, 3.213, 5.948], [1.137, 1.319, 5.764], [6.629, 0.207, 5.966], [0.399, 10.289, 7.918], [4.559, 6.758, 7.278], [2.557, 4.377, 9.789], [2.54, 9.768, 15.619], [2.836, 3.386, 5.306], [2.194, 7.564, 6.494], [0.925, 8.667, 9.928], [7.838, 1.337, 8.083], [1.523, 3.253, 9.21], [9.08, 5.91, 9.949], [4.456, 1.588, 6.077], [8.972, 9.326, 9.487], [5.348, 8.488, 13.1], [7.165, 2.282, 14.132], [5.512, 5.392, 9.365], [4.285, 9.926, 9.245], [3.316, 0.57, 9.718], [5.385, 2.731, 11.565], [0.028, 6.51, 5.345], [0.583, 6.023, 18.084], [10.154, 7.907, 7.499], [9.964, 6.136, 11.297], [5.563, 3.87, 5.072], [4.366, 4.037, 7.37], [2.697, 1.205, 11.049], [4.326, 9.26, 6.125], [7.028, 4.199, 5.774], [9.244, 4.678, 8.898], [9.701, 5.037, 12.479], [3.38, 8.829, 8.49], [7.637, 2.713, 5.982], [5.03, 9.244, 10.492], [8.331, 1.218, 10.555], [1.472, 2.885, 6.042], [3.682, 6.328, 11.025], [7.344, 9.405, 11.551], [5.987, 8.553, 11.6], [0.607, 7.782, 6.175], [2.351, 5.397, 11.048], [0.201, 0.11, 6.296], [8.621, 10.142, 10.874], [5.363, 4.361, 11.675], [1.522, 2.104, 10.346], [6.324, 3.134, 15.254], [4.024, 1.092, 16.87], [1.792, 2.91, 7.634], [9.182, 0.542, 5.985], [5.204, 5.756, 10.887], [7.535, 2.119, 9.477], [9.522, 5.233, 7.395], [6.04, 2.293, 10.114], [3.87, 2.146, 11.687], [10.381, 8.952, 8.731], [7.81, 1.194, 6.482], [5.103, 0.162, 6.518], [3.623, 8.076, 7.064], [0.05, 3.86, 9.337], [9.822, 10.214, 11.934], [5.194, 0.178, 8.126], [0.514, 9.245, 5.461], [6.644, 5.122, 7.069], [0.252, 3.848, 5.569], [9.777, 5.136, 5.808], [3.239, 10.173, 16.99], [2.096, 4.783, 12.515], [8.309, 4.967, 5.086], [0.342, 4.615, 20.261], [5.512, 8.477, 22.104], [5.513, 5.758, 21.919], [2.015, 7.012, 23.501], [2.014, 5.758, 21.919], [9.588, 7.459, 12.179], [9.19, 5.657, 19.765], [5.51, 1.757, 23.492], [2.418, 7.045, 15.975], [3.76, 0.464, 23.857], [3.63, 9.655, 20.293], [7.261, 9.594, 22.389], [0.262, 4.349, 22.407], [2.009, 3.232, 22.11], [2.09, 4.8, 19.05], [7.258, 2.904, 23.927], [9.009, 1.757, 23.495], [9.012, 3.235, 22.114], [7.315, 4.805, 20.236], [5.521, 5.103, 19.39], [5.866, 3.156, 18.313], [7.261, 8.158, 23.923], [2.005, 0.508, 21.906], [9.016, 5.763, 21.925], [9.008, 0.51, 21.906], [2.014, 8.479, 22.103], [0.1, 6.689, 15.053], [0.26, 2.903, 23.928], [5.51, 0.506, 21.905], [9.261, 0.362, 18.163], [3.762, 4.347, 22.399], [1.195, 8.141, 18.997], [0.498, 1.972, 19.836], [3.99, 6.83, 17.25], [3.763, 8.16, 23.922], [10.45, 4.994, 16.547], [8.551, 0.049, 16.126], [1.988, 0.728, 19.894], [2.721, 6.885, 18.98], [3.78, 4.554, 20.254], [5.513, 7.01, 23.502], [10.1, 7.483, 19.992], [5.369, 7.11, 18.944], [3.398, 2.053, 19.341], [7.258, 0.462, 23.862], [3.765, 5.715, 23.874], [5.471, 7.409, 15.823], [2.138, 0.084, 12.044], [2.061, 10.167, 18.154], [3.763, 9.595, 22.385], [6.821, 6.114, 13.726], [8.737, 2.218, 16.6], [7.263, 5.715, 23.879], [3.668, 4.942, 17.701], [9.013, 8.481, 22.111], [0.074, 8.514, 17.42], [8.872, 9.012, 19.045], [5.512, 3.231, 22.108], [0.27, 5.716, 23.882], [2.009, 1.757, 23.494], [8.508, 5.391, 15.864], [5.338, 9.156, 19.452], [8.747, 6.456, 13.94], [8.951, 4.174, 18.161], [0.264, 9.597, 22.387], [0.257, 0.462, 23.863], [9.015, 7.014, 23.508], [7.368, 7.184, 16.689], [7.262, 4.349, 22.404], [7.281, 9.197, 20.205], [3.76, 2.904, 23.923], [0.267, 8.16, 23.921], [8.246, 7.984, 15.067], [4.792, 1.754, 18.336], [0.931, 8.589, 15.517], [6.206, 6.978, 11.214], [0.871, 9.038, 11.895], [6.351, 5.444, 17.402], [10.491, 3.093, 13.202], [5.814, 0.442, 18.79], [7.294, 3.761, 16.83], [1.602, 8.027, 13.459], [4.006, 5.978, 13.97], [10.157, 10.066, 15.163], [6.273, 2.163, 12.771], [0.974, 4.352, 14.902], [7.404, 0.778, 14.717], [5.37, 7.016, 14.083], [9.924, 2.298, 18.27], [0.468, 9.712, 20.157], [2.024, 5.987, 14.165], [8.547, 3.08, 13.868], [0.974, 3.514, 17.611], [4.214, 8.979, 17.606], [8.316, 7.017, 18.451], [7.588, 9.139, 17.335]]}, "structure_after_r2SCAN": {"cell_angstrom": [10.5, 10.5, 29.0], "elements": "Si O O Si O O O O O O O O O O Si O O O O Si O Si O Si O O O Si O O Si O Si Si O O O O O Si O O Si Si Si Si Si O O O O O O Si Si O O O Si Si Si Si O O O O O O Si Si O O O O O Hf O O Hf Hf O O O Hf Hf O Hf O Hf O O Hf O O O O O O O O O O Hf Hf O Hf O Hf Hf Hf O O Hf O O O O O O O O Hf O O O O O O Hf O O Hf O Hf Hf O Hf O Hf Hf Hf O O O O Ge Sn O Sn O Sn O Sn O O O O O O Ge Sn O Sn O O O O O", "tags": "011000001100101101111111010100100110011011101011111001101100001100000110122221121212221222111222221221211121111121112211121121211222111122212122111111111111111111111111", "positions_angstrom": [[5.218, 5.362, 7.837], [1.049, 6.289, 10.69], [8.073, 3.674, 9.167], [4.324, 3.213, 5.948], [1.137, 1.319, 5.764], [6.629, 0.207, 5.966], [0.399, 10.289, 7.918], [4.559, 6.758, 7.278], [2.615, 4.449, 9.637], [2.902, 9.92, 15.408], [2.836, 3.386, 5.306], [2.194, 7.564, 6.494], [0.954, 8.694, 9.914], [7.838, 1.337, 8.083], [1.548, 3.301, 9.185], [9.092, 5.973, 9.933], [4.456, 1.588, 6.077], [8.986, 9.331, 9.492], [5.401, 8.584, 13.063], [7.55, 2.235, 13.911], [5.526, 5.393, 9.362], [4.255, 9.963, 9.227], [3.272, 0.617, 9.694], [5.527, 2.779, 11.527], [0.028, 6.51, 5.345], [1.08, 6.026, 17.947], [10.154, 7.907, 7.499], [10.023, 6.273, 11.219], [5.563, 3.87, 5.072], [4.366, 4.037, 7.37], [2.799, 1.296, 11.062], [4.326, 9.26, 6.125], [7.028, 4.199, 5.774], [9.267, 4.714, 8.9], [9.803, 5.194, 12.449], [3.38, 8.829, 8.49], [7.637, 2.713, 5.982], [5.014, 9.35, 10.5], [8.38, 1.271, 10.522], [1.472, 2.885, 6.042], [3.712, 6.338, 11.002], [7.379, 9.468, 11.523], [6.007, 8.643, 11.554], [0.607, 7.782, 6.175], [2.391, 5.434, 10.893], [0.201, 0.11, 6.296], [8.657, 10.201, 10.848], [5.478, 4.407, 11.675], [1.611, 2.264, 10.45], [6.861, 3.298, 14.937], [4.392, 1.271, 16.61], [1.792, 2.91, 7.634], [9.182, 0.542, 5.985], [5.253, 5.79, 10.876], [7.57, 2.153, 9.445], [9.522, 5.233, 7.395], [6.064, 2.339, 10.04], [4.018, 2.175, 11.698], [10.381, 8.952, 8.731], [7.81, 1.194, 6.482], [5.103, 0.162, 6.518], [3.623, 8.076, 7.064], [0.079, 3.909, 9.376], [9.873, 10.305, 11.896], [5.194, 0.178, 8.126], [0.514, 9.245, 5.461], [6.644, 5.122, 7.069], [0.252, 3.848, 5.569], [9.777, 5.136, 5.808], [3.64, 10.327, 16.765], [2.116, 4.751, 12.37], [8.309, 4.967, 5.086], [0.843, 4.634, 20.051], [5.989, 8.567, 21.886], [5.99, 5.848, 21.701], [2.493, 7.102, 23.283], [2.492, 5.848, 21.701], [9.746, 7.599, 12.119], [9.725, 5.701, 19.584], [5.987, 1.847, 23.274], [2.777, 7.178, 15.768], [4.238, 0.554, 23.639], [4.078, 9.773, 20.046], [7.738, 9.684, 22.172], [0.74, 4.439, 22.189], [2.487, 3.322, 21.892], [2.605, 4.637, 18.82], [7.736, 2.994, 23.709], [9.486, 1.847, 23.277], [9.489, 3.325, 21.896], [7.816, 4.875, 20.03], [6.044, 5.255, 19.266], [6.188, 3.337, 18.099], [7.738, 8.248, 23.705], [2.483, 0.598, 21.688], [9.493, 5.853, 21.707], [9.486, 0.6, 21.688], [2.491, 8.569, 21.885], [0.419, 6.819, 14.967], [0.737, 2.993, 23.71], [5.988, 0.596, 21.687], [9.711, 0.318, 17.855], [4.239, 4.437, 22.181], [1.71, 8.174, 18.931], [0.824, 2.018, 19.57], [4.291, 6.918, 17.12], [4.241, 8.25, 23.704], [10.773, 5.105, 16.469], [8.787, -0.09, 15.936], [2.365, 0.846, 19.679], [3.239, 6.931, 18.86], [4.29, 4.645, 20.018], [5.99, 7.1, 23.284], [10.622, 7.524, 19.871], [5.933, 7.28, 18.57], [3.551, 2.405, 18.96], [7.736, 0.552, 23.644], [4.242, 5.805, 23.656], [5.747, 7.39, 15.685], [2.184, 0.226, 12.079], [2.487, 10.342, 17.944], [4.24, 9.685, 22.168], [7.121, 6.369, 13.576], [8.931, 2.202, 16.468], [7.74, 5.805, 23.662], [3.94, 5.002, 17.344], [9.49, 8.571, 21.894], [0.585, 8.557, 17.346], [9.375, 9.102, 18.963], [5.99, 3.321, 21.89], [0.747, 5.806, 23.664], [2.486, 1.847, 23.276], [8.84, 5.477, 15.658], [5.829, 9.397, 19.157], [8.983, 6.762, 13.985], [9.385, 4.252, 17.926], [0.741, 9.687, 22.17], [0.734, 0.552, 23.645], [9.492, 7.104, 23.29], [7.561, 7.331, 16.806], [7.739, 4.439, 22.186], [7.729, 9.366, 20.028], [4.237, 2.994, 23.705], [0.744, 8.25, 23.703], [8.476, 8.247, 15.178], [5.04, 2.012, 18.082], [1.319, 8.728, 15.451], [6.197, 7.064, 11.155], [0.946, 9.17, 11.85], [6.791, 5.483, 17.285], [10.824, 3.564, 13.076], [6.062, 0.754, 18.665], [7.676, 3.833, 16.634], [1.851, 8.096, 13.274], [4.245, 5.993, 13.726], [10.46, 10.073, 14.986], [6.568, 2.206, 12.613], [1.207, 4.439, 14.684], [7.676, 0.753, 14.546], [5.581, 7.084, 13.969], [10.301, 2.28, 17.961], [0.888, 9.815, 19.954], [2.297, 6.179, 14.014], [9.071, 2.827, 13.573], [1.293, 3.495, 17.261], [4.625, 9.147, 17.36], [8.855, 7.111, 18.289], [7.744, 9.272, 17.415]]}, "run_times": ["melt and quench of 2 cells with the learned potential PET-MAD, 64 runs (168 atoms): 3,478 to 8,667 s each on 4 vCPUs (AMD EPYC).", "r²SCAN relaxation, 128 runs (168 atoms): 98 to 833 s each on 16 vCPUs (AMD EPYC, Intel Xeon).", "HSE06 single point, 4 runs (168 atoms): 520 to 907 s each on 16 vCPUs (AMD EPYC, Intel Xeon)."]}